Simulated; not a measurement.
{"property": "core-level binding energies and their shifts (XPS)", "surface": "aminated monoclinic HfO₂(001), with 3.8 bridging NH₂ and 3.8 bridging OH per nm²", "species": "H2O2 (hydrogen peroxide), adsorbed whole. 1 of its O is bonded to 1 Hf of the surface. It donates 1 hydrogen bond and accepts 1 hydrogen bond.", "structure_from": "r²SCAN+rVV10 in our DFT code relaxed it, after a search with a learned potential. It's the lowest structure found in which the adsorbate stays whole, and its reactions, which may lead lower, weren't searched for. In that functional it lies at -1.11 eV from the clean slab and the free adsorbate.", "series": ["Core levels after adsorption of oxidants on aminated monoclinic HfO₂(001), with 3.8 bridging NH₂ and 3.8 bridging OH per nm², changing the oxidant", "Core levels after adsorption of H2O2 on monoclinic HfO₂(001), changing how the surface is ended"], "slab": "The slab was cut from the bulk crystal, with 4 trilayers, of which the lowest is held. NH₃ was split on it, at places that were sought with the learned potential PET-MAD and ranked in r²SCAN+rVV10. Its back has the same ending, which is held too. Here its cell has 26 H, 8 N, 66 O and 32 Hf in all, on 1.06 nm², which makes 0.95 of the added species per nm². The clean face is metastable, as a rearranged form of a slab of 128 atoms lies about 0.5 eV lower in r²SCAN+rVV10.", "definition": "A binding energy is the energy that takes one electron out of that atom's core shell, with the other electrons relaxed and the nuclei held, as in the main line of an X-ray photoelectron spectrum (XPS). It counts from the clean face's vacuum level, with the substrate's own lines held where they are on the clean face, as spectra are aligned in practice. A measured spectrum counts from the sample's Fermi level, and so lies several eV lower, so it's the distances between the lines here, the substrate's included, that compare with one. A shift is this line less the other, so that a positive one is a higher binding energy. Its initial-state part is the change in the depth of the shell's Kohn–Sham level without a hole, and its final-state part is the rest, which is negative where the hole is better screened. Satellites, multiplets and vibrations are left out.", "method": "Plane-wave PAW DFT in VASP 6.6.1, in r²SCAN, HSE06 and PBEsol, all on that one structure, with a cutoff of 450 eV, real-space projectors, Gaussian smearing of 0.05 eV, the Γ point, and the Coulomb kernel cut off across the vacuum. The PAW files are H, N_GW, O and Hf_sv_GW. Each energy is the difference of two self-consistent total energies, with and without the hole (ΔSCF). The hole is spherical and has no spin, and the rest of the core is frozen. The runs have no spin. The electron leaves the slab. Our own classical correction turns the thin slab, with a hole in every cell, into a thick solid with one hole. It treats the hole as a charge in a layered dielectric (after Komsa and Pasquarello, Phys. Rev. Lett. 110, 095505, 2013), whose permittivity is the slab's own answer to a field in r²SCAN. With a hole the bands' fillings are held, with few or no empty bands, so VASP's warnings of too few bands and of their order are expected. The energy is minimised until a step gains under 3 meV, or for at most 16 steps (twice, if those still gain over 30), in PBEsol from the ground state's orbitals, and then in each other functional from the last one's. That aims at the state which grows out of the ground state, though where the hole pulls an empty level down, electrons can drift into it. Charges are Bader's, from critic2, and count the hole's own. They're only a rough guide to a shift, since a hole makes its atom's basin swell, and the border between two atoms of one element moves easily. So a species' gain of Bader electrons overstates what the hole draws from the slab, most of all where its atom is bonded to the surface. A bond here is a distance within about 0.4 Å of the sum of two covalent radii.", "scale": "The calculation gives only differences, so each functional is made to match one measured line of each element, which no shift depends on: O 1s at 539.9 eV in H2O gas (as given by Ozaki et al., 2016); Hf 4f7/2 at 14.2 eV from the Fermi level in hafnium (as given by the X-Ray Data Booklet), with HSE06 made to match r²SCAN on HfCl4 gas instead. ", "known_errors": "Our lab check was on OH, water and small molecules on oxides, half of them on TiO₂. r²SCAN missed 14 measured shifts between two lines of one element in one sample by 0.30 eV on average, or 11% of their mean size (HSE06 by 0.31 eV and PBEsol by 0.29 eV), and by 1.1 at most, and had the right sign in 14 of the 14 of 0.2 eV or more. It missed 4 distances between lines of unlike elements by 0.34 eV on average, or 0.16% (HSE06 by 0.26 eV and PBEsol by 0.53 eV), and by 0.5 at most. That met our own marks. It had no case like this one, with such a species on this sort of substrate, so these values' errors may be larger. A transition metal's own line in a compound is less sure: r²SCAN missed 6 measured shifts of Ti, Cr, Fe and Co between gases by 0.45 eV on average, or 18% (HSE06 by 0.30 eV). The scale of Hf is set in a metallic crystal, and carries over to other materials less well. On such scales r²SCAN's binding energies of gases were off from measurements by -0.1 to +0.1 eV for Sn, -1.2 to -0.3 eV for Ti, -1.1 to -0.3 eV for Cr, +0.3 to +0.4 eV for Fe and +0.2 to +0.9 eV for Co (at most 0.3%), and no other element was tested. A distance between such a line and another element's has that error too, and shifts between like compounds should be surer. On the molecules by which we chose the PAW files, r²SCAN's shifts differed on average from those of all-electron PySCF, whose whole core relaxes, by 0.03 eV for O (2%; 8 molecules; 0.05 eV in the final-state part alone) and 0.04 eV for Hf (2%; 3 molecules; 0.25 eV in the final-state part alone). In tests on a few insulators and semiconductors, a line moved by 0.03 eV on average and 0.16 at most with the holes twice as far apart, at the same coverage (21 holes, in PBEsol); by 0.03 eV on average and 0.10 at most with a thicker slab (9 holes, in PBEsol); by 0.01 eV on average and 0.08 at most with a finer k-mesh (15 holes, in PBEsol); by 0.03 eV on average and 0.13 at most with a cutoff of 600 eV and exact projectors (9 holes, in r²SCAN). Between our thin slabs of one compound, the distance of the substrate's own lines from each other varies by up to about 0.4 eV (0.7 in SrTiO₃). No shift of a surface species from a free molecule was checked against measurements, and such a one also has the error of the face's vacuum level. The lines are for this coverage, and include the field of the species in the other cells. In three PBEsol tests outside metals, a quarter of the coverage moved a line by 0.14 to 0.37 eV, or 14 to 27% of the species' change to the vacuum level. A line also depends on its structure: bonds 0.02 Å shorter moved one molecule's Hf 4f by 0.22 eV.", "substrate": {"about": "Its own lines are of a hole on one atom near the clean slab's middle, which is only 5 Å under its outermost atoms, moved by their initial-state shifts to the mean of that element's atoms there.", "binding_energy_eV": {"Hf 4f7/2": {"r²SCAN": 20.8, "HSE06": 20.77, "PBEsol": 20.41}, "O 1s": {"r²SCAN": 534.71, "HSE06": 534.7, "PBEsol": 534.81}}, "standard_deviation_of_those_atoms'_levels_in_r²SCAN_eV": {"Hf": 0.02, "O": 0.16}, "electronic_permittivity_in_the_slab's_middle_in_r²SCAN": 4.3, "change_of_the_vacuum_level_from_the_clean_face's_in_r²SCAN_eV": 0.13}, "lines": [{"line": "O 1s", "atom": "O1", "which_is": "O in H2O2, bonded to H and O, and to Hf of the surface", "atoms_like_it_with_itself": 1, "bond_lengths_ang": {"H": [0.98], "O": [1.47], "surface Hf": [2.42]}, "height_over_the_clean_face's_outermost_heavy_atom_ang": 1.0, "doubt": "Its energy was slow to settle, probably as electrons drifted into a level that the hole pulls down. So every functional's value may include some or all of that transfer, and a measured line may be split, or lie higher. ", "binding_energy_eV": {"r²SCAN": 538.7, "HSE06": 538.92, "PBEsol": 538.69}, "shifts": [{"from": "the substrate's own line", "eV": {"r²SCAN": 3.99, "HSE06": 4.22, "PBEsol": 3.88}, "initial-state_part_in_r²SCAN_eV": 2.99, "final-state_part_in_r²SCAN_eV": 1.0}, {"from": "free H2O2's O bonded to H and O", "eV": {"r²SCAN": -2.18, "HSE06": -1.98, "PBEsol": -2.28}, "initial-state_part_in_r²SCAN_eV": 0.48, "final-state_part_in_r²SCAN_eV": -2.66}], "in_r²SCAN": {"bader_charge_without_and_with_the_hole_e": [-0.7, null], "species'_gain_of_bader_electrons_with_the_hole": 0.39, "correction_for_the_hole's_images_already_included_eV": 3.18}}, {"line": "O 1s", "atom": "O2", "which_is": "O in H2O2, bonded to H and O", "atoms_like_it_with_itself": 1, "bond_lengths_ang": {"H": [1.0], "O": [1.47]}, "hydrogen_bonds": ["accepted from N, 2.27 Å from the H", "donated to O, 1.67 Å from the H"], "height_over_the_clean_face's_outermost_heavy_atom_ang": 1.2, "doubt": "Its energy was slow to settle, probably as electrons drifted into a level that the hole pulls down. So every functional's value may include some or all of that transfer, and a measured line may be split, or lie higher. ", "binding_energy_eV": {"r²SCAN": 537.63, "HSE06": 537.96, "PBEsol": 537.65}, "shifts": [{"from": "the substrate's own line", "eV": {"r²SCAN": 2.92, "HSE06": 3.26, "PBEsol": 2.84}, "initial-state_part_in_r²SCAN_eV": 2.28, "final-state_part_in_r²SCAN_eV": 0.64}, {"from": "free H2O2's O bonded to H and O", "eV": {"r²SCAN": -3.24, "HSE06": -2.94, "PBEsol": -3.32}, "initial-state_part_in_r²SCAN_eV": -0.22, "final-state_part_in_r²SCAN_eV": -3.02}], "in_r²SCAN": {"bader_charge_without_and_with_the_hole_e": [-0.69, -0.46], "species'_gain_of_bader_electrons_with_the_hole": 0.49, "correction_for_the_hole's_images_already_included_eV": 3.1}}, {"line": "Hf 4f7/2", "atom": "Hf3", "which_is": "surface Hf bonded to 5 O and N, and to O of the species", "atoms_like_it_with_itself": 1, "bond_lengths_ang": {"O": [2.02, 2.07, 2.08, 2.14, 2.22], "N": [2.21], "species O": [2.42]}, "height_over_the_clean_face's_outermost_heavy_atom_ang": -1.3, "binding_energy_eV": {"r²SCAN": 20.63, "HSE06": 20.61, "PBEsol": 20.25}, "shifts": [{"from": "the substrate's own line", "eV": {"r²SCAN": -0.17, "HSE06": -0.16, "PBEsol": -0.16}, "initial-state_part_in_r²SCAN_eV": -0.32, "final-state_part_in_r²SCAN_eV": 0.15}], "in_r²SCAN": {"bader_charge_without_and_with_the_hole_e": [2.6, 2.73], "correction_for_the_hole's_images_already_included_eV": 2.97}}], "agreement_of_the_functionals": {"shifts_whose_sign_they_agree_on": 5, "shifts_whose_sign_they_disagree_on": 0, "their_mean_span": "0.29 eV, or 12% of the shifts' mean size"}, "clean_face's_top_atoms'_binding_energies_in_r²SCAN_eV": ["Hf bonded to 5 O and N, 1.3 Å deep: 20.60", "O bonded to H and 2 Hf, 0.9 Å deep: 535.74", "Hf bonded to 6 O and N, 1.6 Å deep: 20.81", "O bonded to 2 Hf, 0.4 Å deep: 534.07", "O bonded to 3 Hf, 1.8 Å deep: 534.58", "O bonded to 4 Hf, 2.9 Å deep: 535.05"], "structure": {"about": "In Å, with z along the outward normal. The atoms with lines are numbered, and the rest of the species and the slab's nearest atoms follow.", "cell_ang": [[10.179, 0.0, 0.0], [0.0, 10.368, 0.0], [0.0, 0.0, 23.0]], "atoms": ["O1 0.00 0.00 0.00", "O2 0.96 1.08 0.26", "Hf3 -0.69 -0.62 -2.23", "H -0.85 0.46 0.12", "H 1.78 0.69 -0.19", "O 2.92 0.35 -1.35", "O -2.23 0.36 -1.36", "O 0.50 0.97 -2.78", "O -1.25 -2.09 -3.60", "H -0.64 2.38 -0.70", "O 1.18 -1.63 -1.94", "H 1.78 -0.93 -1.59", "N -1.50 -2.23 -0.95", "O -1.75 0.43 -3.88", "H -2.02 -1.95 -0.13", "Hf 2.30 1.92 -2.55", "H -3.32 -0.86 -1.55", "N -1.43 2.96 -0.98", "H -0.82 -2.91 -0.63", "H 3.09 3.28 -0.15", "H 3.07 -1.95 -0.15", "H 4.27 2.26 -0.63", "H -1.90 3.25 -0.14", "N 3.60 2.95 -0.96", "Hf -2.78 1.91 -2.52", "O 1.17 3.62 -1.88", "Hf -0.17 1.54 -4.80", "Hf -2.77 -3.28 -2.53", "O -3.95 -1.59 -1.84"]}, "run_times": ["the ground state of a slab in VASP, in PBEsol and then r²SCAN and then HSE06, with its answer to a field (132 atoms): 2,492 s on 16 vCPUs (Intel Xeon).", "a core hole of a slab in VASP, in PBEsol and then r²SCAN and then HSE06, 3 runs (132 atoms): 1,304 to 1,623 s each on 16 vCPUs (AMD EPYC, Intel Xeon).", "a core hole of a slab in VASP, in r²SCAN and then HSE06 (132 atoms): 2,120 s on 16 vCPUs (AMD EPYC)."]}